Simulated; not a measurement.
{"formula": "SrHfGeO5", "space_group": "C2/c", "property": "spin–orbit splittings at the band edges", "method": {"name": "r²SCAN with spin–orbit coupling", "program": "dft", "known_error": "In our tests on 11 semiconductors with no atom heavier than tellurium, r²SCAN's split-off energies were typically 5% under the measured ones (in Carrier and Wei, arXiv:cond-mat/0403409), while its gaps are usually too narrow, and its spin splittings have had only one test against measurement (Sakano et al., arXiv:1205.3005)."}, "notes": ["The bands, and so the gap, were made self-consistent with spin–orbit coupling, with no atom moved.", "The crystal has an inversion, which with time reversal keeps every level twofold, so no band's spins are split.", "The remaining notes are on the crystal's structure and ground state.", "The gap in r²SCAN is typically 20 to 30% too narrow, by our tests."], "structure": {"cell": {"a": 6.971, "b": 9.315, "c": 7.512, "beta": 113.49}, "sites": [["Sr", "4e", 0, 0.3304, 0.25], ["Hf", "4a", 0, 0, 0], ["Ge", "4e", 0, 0.6827, 0.25], ["O", "4e", 0, 0.074, 0.25], ["O", "8f", 0.1006, 0.2095, 0.6143], ["O", "8f", 0.1856, 0.4344, 0.9128]], "relaxed_in": "r²SCAN", "starting_structure": "a calculated one from the Alexandria database"}, "values": {"r²SCAN_gap_without_the_coupling_eV": 4.35, "r²SCAN_gap_with_the_coupling_eV": 4.34, "valence_top_at": "Γ", "conduction_bottom_at": "Γ", "valence_spin_splitting_meV": 0, "valence_spin_splitting_coefficient_α_eV_Å": 0, "conduction_spin_splitting_meV": 0, "conduction_spin_splitting_coefficient_α_eV_Å": 0}, "ground_state": {"method": "r²SCAN", "program": "dft", "energy_above_hull_meV_per_atom": 0, "magnetic_order": "none"}, "notes_on_the_results": {"notes": ["Without the coupling, neither edge is a threefold level that lies clear of the other bands, so no split-off energy is given."]}, "run_times": {"this_property": ["r²SCAN+SOC single point with band energies (16 atoms, 45 k-points, with a search for the band edges over many further k-points): 20 s on 16 vCPUs (AMD EPYC)."]}}